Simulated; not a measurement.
{"formula": "K3Co2Br8", "space_group": "R-3m", "property": "Bader charges", "method": {"name": "r²SCAN+U+rVV10 (U = 2.3 eV on Co), with Bader's analysis of the density", "program": "our DFT code", "known_error": "In our tests on over 100 crystals, our DFT code's and VASP's mean charges of an element differed by 0.01 e in the median, and by about 0.3 e at most, in perchlorates, where our DFT code's match a calculation with all the electrons."}, "notes": ["Sites are numbered by element in the order of the structure's list, and are given only where an element's atoms differ by 0.05 e or more.", "A Bader charge is not an oxidation state: in a salt it's usually smaller, and in an alloy it also counts how the atoms share the space.", "Our own script averages the atoms' charges, and gives any maximum of the density on a bond between two like atoms of a non-metal or metalloid to those atoms.", "Electrons between the atoms, as in an electride, count as an atom's unless the density has a maximum there.", "The remaining notes are on the crystal's structure and ground state.", "r²SCAN+U+rVV10 can choose the wrong magnetic order, or give one to a crystal that really has none."], "caution": "The crystal's structure or ground state is in some doubt; see the notes after the results.", "structure": {"cell": {"a": 7.226, "c": 27.6}, "sites": [["K", "3a", 0, 0, 0], ["K", "6c", 0, 0, 0.2044], ["Co", "6c", 0, 0, 0.4035], ["Br", "6c", 0, 0, 0.3179], ["Br", "18h", 0.1587, 0.8413, 0.1034]], "relaxed_in": "r²SCAN+U+rVV10 (U = 2.3 eV on Co)", "starting_structure": "a calculated one from the Alexandria database"}, "values": {"mean_charges_e": {"K": 0.88, "Co": 1.08, "Br": -0.6}, "charges_of_unlike_sites_e": {"Br1": -0.64, "Br2": -0.58}, "mean_basin_volumes_Å3": {"K": 23.2, "Co": 13.2, "Br": 40.0}}, "ground_state": {"method": "r²SCAN+U+rVV10", "program": "our DFT code", "energy_above_hull_meV_per_atom": 85, "magnetic_order": "antiferromagnetic", "kind_of_order_is_decided_in_this_method": false}, "notes_on_the_results": {"notes": ["The remaining notes are on the crystal's structure and ground state.", "The magnetic order is undecided, since the lowest states are too close to rank with confidence.", "The crystal comes out as a metal with its U, which suits insulators: a U favours moments, and an order of charges or orbitals that would open a gap can be missed."]}, "run_times": {"this_property": ["Our DFT code, r²SCAN+U+rVV10 single point with Bader charges (26 atoms, 121 k-points, spin-polarised): 2.1 min on 16 vCPUs (Intel Xeon)."]}}